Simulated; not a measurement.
{"material": "amorphous Sc₀.₇Ba₀.₃O₀.₈₂N₀.₃₅ on AlGaAs₂", "family": "amorphous insulators on silicon, germanium and other cubic channels", "design": {"channel": "AlGaAs2", "host": "Sc", "guest": "Ba", "share": 0.3, "nitrogen": 0.3}, "what": "one periodic stack of amorphous Sc₀.₇Ba₀.₃O₀.₈₂N₀.₃₅ and AlGaAs₂(001), with two interfaces", "formula": "Al24Ba18Ga24Sc42As40N24O57", "method": "A stack is periodic, with two abrupt interfaces on AlGaAs₂(001), and has no native oxide, interlayer, hydrogen or fixed charge. Both of the channel's faces end in Al and Ga. The insulator has just enough extra anions to take the electrons of the faces' cut bonds. The channel is an unstrained, ordered cell of eight atoms, and not a random alloy. The insulator was melted and quenched between the faces by the learned potential PET-MAD, with every mass set to 25 u, under restraints that keep the channel whole, its back bonds free of anions, the anions apart and the film unpolarised. Then r²SCAN relaxed it for up to about eight steps at one k-point, with the channel's inner planes held, and lined up the two sides by the potentials at their atoms. The insulator's edges are medians over 6 cells of the glass alone, which PET-MAD quenched and r²SCAN relaxed. They are from PBE0 with 1/ε∞ of exact exchange, in one snapshot of PET-MAD's zero-point and 300 K vibrations. The channel's edges are HSE06's at r²SCAN's lattice, with the valence edge raised as spin–orbit coupling raises r²SCAN's. The code is our DFT code, but for the channel's lattice and spin–orbit shift and the glass's ε∞, which are VASP's.", "check_against_measurements": {"summary": "This method failed its check, against internal photoemission from one group on 12 channels and photoemission from seven groups on silicon. Between channels, a change in the insulator's conduction edge over the channel's valence edge was 0.68 eV off (root mean square), where 0.5 was allowed and predicting no change gives 0.70. A change of insulator was 0.69 eV off for electrons, against 0.64, and 0.87 for holes, against 0.92. Without silica, both were about twice as far off as predicting no change. Against internal photoemission, the conduction edges of insulators other than silica lay 0.5 eV too low on silicon, on average, and 0.5 eV too high on germanium. Barriers for holes were 0.7 eV too high on average, and Al₂O₃'s and HfO₂'s on silicon 0.9 to 2.3 eV too high. Nine of the alloy channels weren't compared, SiGe among them. The channel's gap, which the barrier for electrons subtracts, is unchecked, as are the density, the permittivity and the bonds.", "properties": {}}, "caveats": ["The potential feels no long-range field, and it sets where the ions near the interface end up, and so the interface's dipole. Melting eight pairs again in r²SCAN moved their mean barriers by up to 0.7 eV, and the standard errors leave that out.", "A stack has a gap if r²SCAN gives it over 0.3 eV at its one k-point. The others are averaged in, and the mean is unsound if they are the majority.", "By our own rule, a cell is partly crystallised if its cations' strongest Bragg peak is over half a perfect crystal's. Glassy ones have 0.15 to 0.4 of it, and some lie between.", "The hybrid's gaps of these glasses can miss those of real films by about 2 eV either way. Silica's is 9.9 eV against a measured 8.9 (Afanas'ev and Stesmans, 2000)."], "this_stack": {"electron_barrier_ev": 0.594, "hole_barrier_ev": 1.149, "r2scan_gap_at_one_k_point_ev": 1.605}, "mean_of_all_stacks": {"electron_barrier_ev": 0.566, "hole_barrier_ev": 1.17, "percent_with_a_gap": 100.0}, "partly_crystallised": false, "strongest_bragg_peak_of_the_cations": 0.175, "mean_atom_of_the_channel_faces": {"bonds_to_insulator_anions": 1.938, "bonds_to_insulator_cations": 0.188, "bonds_along_the_face": 0.0, "share_with_under_four_bonds": 0.125}, "largest_force_left_ev_angstrom": 0.292, "quench_ps": 13.8, "structure_from_learned_potential": {"lattice_angstrom": [[11.347, 0.0, 0.0], [0.0, 11.347, 0.0], [0.0, 0.0, 35.132]], "sites_fractional": [["Al", 0.951, 0.9915, 0.41], ["Ga", 0.2917, 0.2769, 0.3838], ["Al", 0.0466, 0.4667, 0.4154], ["Ga", 0.2912, 0.803, 0.3889], ["Al", 0.5219, 0.9465, 0.4157], ["Ga", 0.6941, 0.2114, 0.4033], ["Al", 0.4507, 0.4813, 0.4083], ["Ga", 0.7723, 0.7512, 0.3998], ["As", 0.1214, 0.3689, 0.3599], ["As", 0.3944, 0.1094, 0.3642], ["As", 0.1117, 0.8901, 0.367], ["As", 0.3738, 0.6261, 0.3619], ["As", 0.6074, 0.3805, 0.3669], ["As", 0.86, 0.1265, 0.3642], ["As", 0.6276, 0.8598, 0.3613], ["As", 0.9015, 0.6053, 0.3693], ["Al", 0.9899, 0.2417, 0.3223], ["Ga", 0.2513, 0.0069, 0.3232], ["Al", 0.0008, 0.7465, 0.325], ["Ga", 0.2472, 0.5028, 0.321], ["Al", 0.5, 0.2511, 0.3227], ["Ga", 0.7448, 0.9958, 0.323], ["Al", 0.5015, 0.7467, 0.3211], ["Ga", 0.7516, 0.4983, 0.3263], ["As", 0.1246, 0.125, 0.2826], ["As", 0.3754, 0.375, 0.2826], ["As", 0.1246, 0.625, 0.2826], ["As", 0.3754, 0.875, 0.2826], ["As", 0.6246, 0.125, 0.2826], ["As", 0.8754, 0.375, 0.2826], ["As", 0.6246, 0.625, 0.2826], ["As", 0.8754, 0.875, 0.2826], ["Al", 0.0, 0.0, 0.2422], ["Ga", 0.25, 0.25, 0.2422], ["Al", 0.0, 0.5, 0.2422], ["Ga", 0.25, 0.75, 0.2422], ["Al", 0.5, 0.0, 0.2422], ["Ga", 0.75, 0.25, 0.2422], ["Al", 0.5, 0.5, 0.2422], ["Ga", 0.75, 0.75, 0.2422], ["As", 0.1246, 0.375, 0.2019], ["As", 0.3754, 0.125, 0.2019], ["As", 0.1246, 0.875, 0.2019], ["As", 0.3754, 0.625, 0.2019], ["As", 0.6246, 0.375, 0.2019], ["As", 0.8754, 0.125, 0.2019], ["As", 0.6246, 0.875, 0.2019], ["As", 0.8754, 0.625, 0.2019], ["Al", 0.0, 0.25, 0.1615], ["Ga", 0.25, 0.0, 0.1615], ["Al", 0.0, 0.75, 0.1615], ["Ga", 0.25, 0.5, 0.1615], ["Al", 0.5, 0.25, 0.1615], ["Ga", 0.75, 0.0, 0.1615], ["Al", 0.5, 0.75, 0.1615], ["Ga", 0.75, 0.5, 0.1615], ["As", 0.1246, 0.125, 0.1211], ["As", 0.3754, 0.375, 0.1211], ["As", 0.1246, 0.625, 0.1211], ["As", 0.3754, 0.875, 0.1211], ["As", 0.6246, 0.125, 0.1211], ["As", 0.8754, 0.375, 0.1211], ["As", 0.6246, 0.625, 0.1211], ["As", 0.8754, 0.875, 0.1211], ["Al", 0.0044, 0.9981, 0.0815], ["Ga", 0.2474, 0.2523, 0.0761], ["Al", 0.0035, 0.4977, 0.0788], ["Ga", 0.2457, 0.7484, 0.0819], ["Al", 0.4949, 0.009, 0.0786], ["Ga", 0.745, 0.2516, 0.0793], ["Al", 0.5044, 0.4974, 0.0812], ["Ga", 0.7516, 0.7461, 0.0804], ["As", 0.1245, 0.3858, 0.0321], ["As", 0.3685, 0.1238, 0.0317], ["As", 0.1152, 0.8627, 0.0391], ["As", 0.3785, 0.6284, 0.0444], ["As", 0.6241, 0.382, 0.0368], ["As", 0.8855, 0.1258, 0.042], ["As", 0.6302, 0.8811, 0.0415], ["As", 0.8758, 0.6175, 0.0377], ["Al", 0.9719, 0.2634, 0.9949], ["Ga", 0.2677, 0.9396, 0.9985], ["Al", 0.9805, 0.7522, 0.9946], ["Ga", 0.2842, 0.5141, 0.9947], ["Al", 0.4756, 0.2895, 0.9943], ["Ga", 0.7818, 0.9796, 0.0044], ["Al", 0.4844, 0.7698, 0.0054], ["Ga", 0.785, 0.4724, 0.9927], ["N", 0.6482, 0.5386, 0.574], ["Ba", 0.7291, 0.8818, 0.5898], ["Sc", 0.5215, 0.8689, 0.8611], ["O", 0.2936, 0.1528, 0.9202], ["Ba", 0.0111, 0.9511, 0.5359], ["O", 0.8597, 0.8446, 0.9784], ["Ba", 0.9754, 0.2762, 0.8867], ["N", 0.4399, 0.3681, 0.5747], ["N", 0.3691, 0.8218, 0.8931], ["Sc", 0.4836, 0.984, 0.774], ["N", 0.8549, 0.3402, 0.9708], ["Sc", 0.7722, 0.6231, 0.5308], ["O", 0.1008, 0.6186, 0.5226], ["O", 0.614, 0.7453, 0.5264], ["O", 0.765, 0.0853, 0.4956], ["N", 0.7316, 0.2982, 0.4489], ["Ba", 0.0336, 0.7348, 0.4602], ["N", 0.5625, 0.1243, 0.804], ["O", 0.1966, 0.9332, 0.9465], ["Sc", 0.2557, 0.1547, 0.7307], ["O", 0.0545, 0.0755, 0.8618], ["Sc", 0.6296, 0.1573, 0.858], ["Sc", 0.2262, 0.762, 0.9295], ["O", 0.4606, 0.1021, 0.5778], ["O", 0.3494, 0.3708, 0.4218], ["Ba", 0.913, 0.9721, 0.8178], ["Ba", 0.238, 0.0666, 0.4611], ["Sc", 0.1053, 0.2546, 0.5524], ["Sc", 0.0465, 0.6117, 0.8361], ["Sc", 0.5666, 0.6888, 0.6589], ["N", 0.4951, 0.8274, 0.8052], ["O", 0.7595, 0.0167, 0.8672], ["Sc", 0.3793, 0.9826, 0.9271], ["Sc", 0.587, 0.1894, 0.6116], ["O", 0.865, 0.1471, 0.7748], ["Ba", 0.7068, 0.4947, 0.8806], ["O", 0.5704, 0.3302, 0.8466], ["Sc", 0.7928, 0.4643, 0.6012], ["Sc", 0.4772, 0.6977, 0.9251], ["N", 0.7465, 0.2867, 0.6019], ["N", 0.6449, 0.3034, 0.7356], ["Ba", 0.8944, 0.1469, 0.6423], ["O", 0.1446, 0.54, 0.4453], ["O", 0.5544, 0.2694, 0.9527], ["N", 0.6388, 0.7906, 0.9098], ["O", 0.8772, 0.3336, 0.6811], ["Sc", 0.632, 0.931, 0.6842], ["N", 0.3961, 0.8623, 0.9743], ["O", 0.2094, 0.8607, 0.4957], ["Sc", 0.0732, 0.5487, 0.9195], ["Sc", 0.5672, 0.6712, 0.471], ["Ba", 0.0916, 0.7059, 0.7436], ["O", 0.9193, 0.5832, 0.624], ["Sc", 0.2353, 0.7392, 0.5347], ["Sc", 0.2923, 0.4792, 0.567], ["O", 0.1375, 0.5255, 0.7952], ["Sc", 0.8029, 0.2037, 0.5497], ["Sc", 0.0031, 0.4626, 0.5069], ["Ba", 0.2575, 0.0414, 0.6166], ["N", 0.4374, 0.6147, 0.62], ["Sc", 0.5297, 0.4589, 0.621], ["O", 0.0051, 0.0801, 0.4474], ["Sc", 0.2629, 0.3897, 0.7771], ["O", 0.438, 0.1568, 0.4929], ["N", 0.8564, 0.8723, 0.4282], ["N", 0.2085, 0.3836, 0.5229], ["O", 0.3149, 0.302, 0.8234], ["Ba", 0.3436, 0.6435, 0.8359], ["O", 0.7544, 0.0571, 0.9581], ["O", 0.1427, 0.2955, 0.7384], ["O", 0.0513, 0.7008, 0.9533], ["Sc", 0.2847, 0.4958, 0.4803], ["O", 0.3705, 0.8048, 0.5715], ["O", 0.4403, 0.5639, 0.45], ["Sc", 0.2726, 0.7266, 0.6197], ["O", 0.9949, 0.7443, 0.8063], ["N", 0.3832, 0.2549, 0.7473], ["O", 0.6875, 0.6399, 0.4299], ["O", 0.1278, 0.7947, 0.5779], ["O", 0.6385, 0.2607, 0.5303], ["O", 0.0911, 0.2466, 0.6087], ["O", 0.2175, 0.1216, 0.5413], ["Sc", 0.3492, 0.9115, 0.6997], ["O", 0.4079, 0.4943, 0.7803], ["Ba", 0.9949, 0.9902, 0.9276], ["N", 0.499, 0.8055, 0.698], ["O", 0.304, 0.9891, 0.7537], ["Sc", 0.4915, 0.3014, 0.7952], ["O", 0.8811, 0.7546, 0.5502], ["O", 0.3706, 0.9039, 0.4196], ["O", 0.5633, 0.6729, 0.976], ["N", 0.3684, 0.5945, 0.5266], ["O", 0.6515, 0.049, 0.6391], ["O", 0.5446, 0.2965, 0.6562], ["O", 0.3506, 0.3691, 0.9775], ["Ba", 0.4054, 0.3623, 0.8965], ["Sc", 0.3794, 0.2161, 0.5431], ["Sc", 0.7203, 0.7238, 0.9578], ["N", 0.6189, 0.0745, 0.4281], ["O", 0.5753, 0.8566, 0.4563], ["Sc", 0.4915, 0.667, 0.5644], ["O", 0.865, 0.0585, 0.5752], ["O", 0.1495, 0.3885, 0.9227], ["O", 0.2857, 0.6065, 0.9502], ["O", 0.8799, 0.5787, 0.4828], ["Sc", 0.6788, 0.9688, 0.9134], ["N", 0.2417, 0.8391, 0.6615], ["Sc", 0.21, 0.2569, 0.9551], ["Ba", 0.9327, 0.3494, 0.7532], ["O", 0.9593, 0.5118, 0.8753], ["O", 0.9561, 0.3897, 0.4466], ["N", 0.9499, 0.2722, 0.5194], ["Sc", 0.7689, 0.4837, 0.4503], ["Sc", 0.6951, 0.1494, 0.7621], ["Sc", 0.015, 0.6482, 0.5765], ["N", 0.5231, 0.0344, 0.8909], ["Sc", 0.5758, 0.421, 0.5369], ["Sc", 0.7266, 0.955, 0.4588], ["Ba", 0.0764, 0.4356, 0.6572], ["Sc", 0.7024, 0.3637, 0.684], ["Sc", 0.9003, 0.2243, 0.4661], ["O", 0.9006, 0.5064, 0.554], ["O", 0.0512, 0.1823, 0.9605], ["O", 0.1518, 0.6566, 0.8818], ["Sc", 0.6169, 0.1892, 0.4785], ["O", 0.7504, 0.2561, 0.8944], ["O", 0.6536, 0.5217, 0.4935], ["O", 0.7687, 0.5642, 0.948], ["O", 0.3439, 0.0944, 0.6829], ["N", 0.7252, 0.7885, 0.6577], ["Sc", 0.5012, 0.2019, 0.7073], ["N", 0.5904, 0.0435, 0.7273], ["O", 0.1749, 0.5699, 0.6027], ["O", 0.9463, 0.5979, 0.7089], ["Ba", 0.4599, 0.939, 0.5218], ["Sc", 0.8279, 0.6386, 0.6693], ["Ba", 0.5515, 0.6582, 0.7585], ["O", 0.4884, 0.5728, 0.8868], ["Sc", 0.723, 0.2341, 0.9486], ["Ba", 0.2654, 0.0915, 0.8449], ["N", 0.6731, 0.5294, 0.6606]]}, "structure_after_r2scan": {"lattice_angstrom": [[11.347, 0.0, 0.0], [0.0, 11.347, 0.0], [0.0, 0.0, 35.132]], "sites_fractional": [["Al", 0.9533, 0.9891, 0.4113], ["Ga", 0.2935, 0.2763, 0.3844], ["Al", 0.0457, 0.4652, 0.4172], ["Ga", 0.2924, 0.8032, 0.3903], ["Al", 0.5262, 0.9408, 0.4181], ["Ga", 0.6949, 0.2102, 0.405], ["Al", 0.4495, 0.4816, 0.4108], ["Ga", 0.7752, 0.7471, 0.4029], ["As", 0.1221, 0.3686, 0.3612], ["As", 0.3957, 0.1101, 0.364], ["As", 0.1131, 0.8899, 0.3674], ["As", 0.3749, 0.6264, 0.3633], ["As", 0.607, 0.3789, 0.3683], ["As", 0.86, 0.1252, 0.3658], ["As", 0.6311, 0.8552, 0.3632], ["As", 0.9042, 0.6058, 0.3705], ["Al", 0.9901, 0.2418, 0.3232], ["Ga", 0.2529, 0.0081, 0.3233], ["Al", 0.0015, 0.7467, 0.3254], ["Ga", 0.2481, 0.5032, 0.3218], ["Al", 0.5006, 0.252, 0.3228], ["Ga", 0.7444, 0.9949, 0.3239], ["Al", 0.5025, 0.7471, 0.3218], ["Ga", 0.7517, 0.4972, 0.3273], ["As", 0.1246, 0.125, 0.2826], ["As", 0.3754, 0.375, 0.2826], ["As", 0.1246, 0.625, 0.2826], ["As", 0.3754, 0.875, 0.2826], ["As", 0.6246, 0.125, 0.2826], ["As", 0.8754, 0.375, 0.2826], ["As", 0.6246, 0.625, 0.2826], ["As", 0.8754, 0.875, 0.2826], ["Al", 0.0, 0.0, 0.2422], ["Ga", 0.25, 0.25, 0.2422], ["Al", 0.0, 0.5, 0.2422], ["Ga", 0.25, 0.75, 0.2422], ["Al", 0.5, 0.0, 0.2422], ["Ga", 0.75, 0.25, 0.2422], ["Al", 0.5, 0.5, 0.2422], ["Ga", 0.75, 0.75, 0.2422], ["As", 0.1246, 0.375, 0.2019], ["As", 0.3754, 0.125, 0.2019], ["As", 0.1246, 0.875, 0.2019], ["As", 0.3754, 0.625, 0.2019], ["As", 0.6246, 0.375, 0.2019], ["As", 0.8754, 0.125, 0.2019], ["As", 0.6246, 0.875, 0.2019], ["As", 0.8754, 0.625, 0.2019], ["Al", 0.0, 0.25, 0.1615], ["Ga", 0.25, 0.0, 0.1615], ["Al", 0.0, 0.75, 0.1615], ["Ga", 0.25, 0.5, 0.1615], ["Al", 0.5, 0.25, 0.1615], ["Ga", 0.75, 0.0, 0.1615], ["Al", 0.5, 0.75, 0.1615], ["Ga", 0.75, 0.5, 0.1615], ["As", 0.1246, 0.125, 0.1211], ["As", 0.3754, 0.375, 0.1211], ["As", 0.1246, 0.625, 0.1211], ["As", 0.3754, 0.875, 0.1211], ["As", 0.6246, 0.125, 0.1211], ["As", 0.8754, 0.375, 0.1211], ["As", 0.6246, 0.625, 0.1211], ["As", 0.8754, 0.875, 0.1211], ["Al", 0.006, 0.997, 0.0813], ["Ga", 0.2491, 0.2535, 0.0757], ["Al", 0.0038, 0.4985, 0.0788], ["Ga", 0.2458, 0.7484, 0.0815], ["Al", 0.4953, 0.0102, 0.0783], ["Ga", 0.7446, 0.2522, 0.0789], ["Al", 0.5037, 0.4987, 0.0808], ["Ga", 0.7526, 0.7463, 0.0809], ["As", 0.1287, 0.3901, 0.0332], ["As", 0.3711, 0.1287, 0.032], ["As", 0.1188, 0.8644, 0.0385], ["As", 0.3827, 0.6346, 0.0441], ["As", 0.6243, 0.3843, 0.0367], ["As", 0.8882, 0.1284, 0.0431], ["As", 0.6351, 0.8832, 0.0432], ["As", 0.877, 0.6218, 0.039], ["Al", 0.9759, 0.2674, 0.9969], ["Ga", 0.2733, 0.9445, 0.9983], ["Al", 0.9826, 0.7529, 0.995], ["Ga", 0.2915, 0.5194, 0.9939], ["Al", 0.4778, 0.2923, 0.9927], ["Ga", 0.7848, 0.9827, 0.0052], ["Al", 0.4916, 0.7779, 0.0054], ["Ga", 0.7872, 0.4782, 0.9939], ["N", 0.6688, 0.5509, 0.5796], ["Ba", 0.7416, 0.8872, 0.59], ["Sc", 0.5251, 0.8684, 0.8627], ["O", 0.292, 0.154, 0.9207], ["Ba", 0.0282, 0.9558, 0.5377], ["O", 0.8634, 0.8478, 0.9791], ["Ba", 0.984, 0.274, 0.8754], ["N", 0.4663, 0.3696, 0.5812], ["N", 0.3695, 0.8191, 0.8937], ["Sc", 0.5077, 0.9937, 0.774], ["N", 0.8567, 0.3437, 0.9746], ["Sc", 0.7821, 0.6298, 0.5335], ["O", 0.1184, 0.6141, 0.5241], ["O", 0.6274, 0.7479, 0.5289], ["O", 0.7749, 0.087, 0.4959], ["N", 0.7289, 0.2975, 0.4514], ["Ba", 0.0425, 0.7354, 0.4618], ["N", 0.5962, 0.1249, 0.8038], ["O", 0.1999, 0.9245, 0.9476], ["Sc", 0.2719, 0.161, 0.7331], ["O", 0.0624, 0.0672, 0.8619], ["Sc", 0.6384, 0.1609, 0.8587], ["Sc", 0.2194, 0.7551, 0.9273], ["O", 0.4524, 0.1109, 0.5803], ["O", 0.3517, 0.3681, 0.4221], ["Ba", 0.9123, 0.973, 0.8196], ["Ba", 0.2422, 0.0684, 0.4607], ["Sc", 0.1125, 0.2612, 0.5546], ["Sc", 0.0493, 0.6163, 0.8345], ["Sc", 0.576, 0.7038, 0.6618], ["N", 0.5098, 0.8353, 0.805], ["O", 0.7738, 0.0267, 0.8727], ["Sc", 0.3787, 0.9827, 0.9268], ["Sc", 0.5852, 0.2042, 0.6088], ["O", 0.8864, 0.1698, 0.7809], ["Ba", 0.7062, 0.4935, 0.8814], ["O", 0.5694, 0.3289, 0.8469], ["Sc", 0.8155, 0.4691, 0.6021], ["Sc", 0.4758, 0.6956, 0.9261], ["N", 0.7472, 0.3022, 0.5953], ["N", 0.6541, 0.3234, 0.7442], ["Ba", 0.8891, 0.1592, 0.6422], ["O", 0.138, 0.5247, 0.4524], ["O", 0.5613, 0.2773, 0.9518], ["N", 0.6415, 0.7937, 0.91], ["O", 0.8795, 0.3448, 0.6823], ["Sc", 0.6404, 0.9473, 0.6825], ["N", 0.4137, 0.8846, 0.9769], ["O", 0.2193, 0.8618, 0.4988], ["Sc", 0.0456, 0.5461, 0.918], ["Sc", 0.5704, 0.6662, 0.4754], ["Ba", 0.0998, 0.7187, 0.743], ["O", 0.9344, 0.5883, 0.6272], ["Sc", 0.2477, 0.7393, 0.5375], ["Sc", 0.3171, 0.4813, 0.5735], ["O", 0.1486, 0.537, 0.7936], ["Sc", 0.8096, 0.1997, 0.548], ["Sc", 0.0068, 0.4681, 0.5056], ["Ba", 0.2654, 0.049, 0.6182], ["N", 0.45, 0.6204, 0.6232], ["Sc", 0.5529, 0.4706, 0.6259], ["O", 0.0086, 0.0787, 0.4483], ["Sc", 0.2722, 0.3915, 0.7807], ["O", 0.4336, 0.1578, 0.4933], ["N", 0.8605, 0.87, 0.4307], ["N", 0.2438, 0.3751, 0.5301], ["O", 0.272, 0.308, 0.8286], ["Ba", 0.346, 0.6468, 0.8365], ["O", 0.754, 0.0631, 0.9599], ["O", 0.1614, 0.3041, 0.7391], ["O", 0.0521, 0.6933, 0.9546], ["Sc", 0.2913, 0.499, 0.4873], ["O", 0.3834, 0.8079, 0.5748], ["O", 0.4426, 0.5596, 0.4536], ["Sc", 0.2834, 0.7307, 0.6223], ["O", 0.0032, 0.7538, 0.8062], ["N", 0.4016, 0.2545, 0.7521], ["O", 0.691, 0.6373, 0.4343], ["O", 0.1412, 0.7941, 0.5807], ["O", 0.6304, 0.2354, 0.5338], ["O", 0.094, 0.2564, 0.611], ["O", 0.218, 0.1234, 0.5446], ["Sc", 0.3585, 0.9191, 0.7022], ["O", 0.4283, 0.4885, 0.7859], ["Ba", 0.9986, 0.999, 0.9286], ["N", 0.5121, 0.8237, 0.7009], ["O", 0.3202, 0.9971, 0.7557], ["Sc", 0.5266, 0.325, 0.79], ["O", 0.8971, 0.7569, 0.5525], ["O", 0.3735, 0.9047, 0.4203], ["O", 0.5687, 0.6773, 0.9768], ["N", 0.3804, 0.5984, 0.5308], ["O", 0.6541, 0.0604, 0.6359], ["O", 0.5705, 0.3059, 0.6603], ["O", 0.351, 0.3719, 0.9767], ["Ba", 0.4014, 0.3623, 0.8936], ["Sc", 0.3805, 0.2272, 0.5427], ["Sc", 0.7247, 0.7271, 0.9575], ["N", 0.6219, 0.0697, 0.4305], ["O", 0.5773, 0.8528, 0.4592], ["Sc", 0.5063, 0.6707, 0.5672], ["O", 0.8769, 0.0644, 0.5764], ["O", 0.1357, 0.3966, 0.9223], ["O", 0.3072, 0.621, 0.9518], ["O", 0.8849, 0.5817, 0.485], ["Sc", 0.6801, 0.9725, 0.9152], ["N", 0.2492, 0.8415, 0.6654], ["Sc", 0.2076, 0.2648, 0.9534], ["Ba", 0.9559, 0.3682, 0.7549], ["O", 0.9499, 0.5148, 0.8699], ["O", 0.948, 0.3901, 0.4465], ["N", 0.9593, 0.2772, 0.5192], ["Sc", 0.7689, 0.4811, 0.4536], ["Sc", 0.7197, 0.1619, 0.7636], ["Sc", 0.0289, 0.6484, 0.5784], ["N", 0.5264, 0.0344, 0.8902], ["Sc", 0.6107, 0.4082, 0.546], ["Sc", 0.7301, 0.9521, 0.4613], ["Ba", 0.0881, 0.4376, 0.6596], ["Sc", 0.7101, 0.3826, 0.6919], ["Sc", 0.9022, 0.2223, 0.4663], ["O", 0.9163, 0.5109, 0.5557], ["O", 0.0563, 0.1848, 0.9636], ["O", 0.1447, 0.6529, 0.8826], ["Sc", 0.6143, 0.1861, 0.4792], ["O", 0.7625, 0.2663, 0.8941], ["O", 0.6611, 0.517, 0.4995], ["O", 0.7834, 0.5689, 0.9482], ["O", 0.3636, 0.1042, 0.6856], ["N", 0.7355, 0.8013, 0.6593], ["Sc", 0.5151, 0.2053, 0.7081], ["N", 0.6179, 0.0606, 0.7265], ["O", 0.1906, 0.5712, 0.6057], ["O", 0.9488, 0.6054, 0.7127], ["Ba", 0.4617, 0.9463, 0.5249], ["Sc", 0.8376, 0.6493, 0.6715], ["Ba", 0.5631, 0.6692, 0.7595], ["O", 0.4888, 0.5737, 0.8871], ["Sc", 0.7313, 0.2408, 0.9481], ["Ba", 0.271, 0.0914, 0.8424], ["N", 0.6784, 0.5472, 0.6689]]}, "definitions": "The barrier for holes is the channel's valence edge less the insulator's, and that for electrons is the insulator's conduction edge less the channel's. By our own rule, the glass's valence edge passes over one filled level for every 20 anions, which in oxides usually puts it 0.2 to 0.7 eV under the highest, and with nitrogen can put it further. Its conduction edge passes over up to as many empty levels that are spread over fewer than ten atoms.", "run_times": ["r²SCAN and HSE06 on the channel's crystal in our DFT code (8 atoms): 41 s on 16 vCPUs (AMD EPYC).", "melt, quench and vibrations of the glass with PET-MAD, 6 runs (102 atoms): 1,919 to 2,031 s each on 4 vCPUs (AMD EPYC).", "r²SCAN relaxation of the glass in our DFT code, 6 runs (102 atoms): 151 to 1,035 s each on 16 vCPUs (AMD EPYC, Intel Xeon).", "levels of the glass in our DFT code, once with HSE06 and twice with dielectric-dependent PBE0, 6 runs (102 atoms): 295 to 600 s each on 16 vCPUs (AMD EPYC, Intel Xeon).", "melt and quench of the insulator on the channel with PET-MAD, 10 runs (229 atoms): 680 to 1,162 s each on 16 vCPUs (AMD EPYC, Intel Xeon).", "r²SCAN relaxation of the stack in our DFT code, 10 runs (229 atoms): 217 to 605 s each on 16 vCPUs (AMD EPYC, Intel Xeon)."]}